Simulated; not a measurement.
{"formula": "CuAl2CrTi2S8", "space_group": "Cm", "property": "relaxed structure and formation energy", "method": {"name": "r²SCAN", "program": "dft", "known_error": "On magnetic metals in our tests, it missed measured formation enthalpies by 0.08 eV per atom and volumes by 2% on average. Its competing phases and elements may have used any of our builds. Put on one zero, their energies agreed within 0.13 meV per atom in nine of ten, but about one magnetic run in fifty ended in another state."}, "notes": ["A learned potential took the relaxation's first steps, and DFT finished it. No distortion of lower symmetry was looked for, except any that an order of spins or orbitals brings, so the crystal may be unstable against one.", "The hull is built from a list of measured and predicted phases of these elements, in the same method. Most of those were relaxed by a learned potential and then loosely by DFT, which in a few left the potential's cell as it was.", "In our tests the cohesive energies of 22 transition metals missed by 0.4 eV per atom on average, and a compound carries its elements' errors in proportion.", "A label such as Al1 counts that element's sites, in the structure's order.", "Our list of phases has no other structure of this formula, so none was compared.", "The relaxed crystal is itself among the listed phases, one from the Materials Project.", "r²SCAN can give a metal moments that are too large, or that the real one lacks, and can choose the wrong order."], "caution": "Some of these results are doubtful; see the notes after them.", "structure": {"cell": {"a": 12.232, "b": 6.979, "c": 7.165, "beta": 124.82}, "sites": [["Cu", "2a", 0, 0, 0], ["Al", "2a", 0.2568, 0, 0.7612], ["Al", "2a", 0.6233, 0, 0.8801], ["Cr", "2a", 0.6273, 0, 0.3699], ["Ti", "4b", 0.3657, 0.2808, 0.3686], ["S", "2a", 0.3811, 0, 0.6169], ["S", "2a", 0.3822, 0, 0.1485], ["S", "2a", 0.8608, 0, 0.1102], ["S", "2a", 0.8636, 0, 0.6192], ["S", "4b", 0.1174, 0.2619, 0.6189], ["S", "4b", 0.1265, 0.2668, 0.1263]], "relaxed_in": "r²SCAN", "before_relaxation": {"source": "a calculated one from the Materials Project", "space_group": "Cm", "cell": {"a": 12.146, "b": 6.986, "c": 7.177, "beta": 124.51}, "sites": [["Cu", "2a", 0, 0, 0], ["Al", "2a", 0.2582, 0, 0.7684], ["Al", "2a", 0.6308, 0, 0.8915], ["Cr", "2a", 0.636, 0, 0.3782], ["Ti", "4b", 0.3667, 0.2744, 0.3752], ["S", "2a", 0.3855, 0, 0.6271], ["S", "2a", 0.3881, 0, 0.1563], ["S", "2a", 0.8707, 0, 0.1317], ["S", "2a", 0.8708, 0, 0.6246], ["S", "4b", 0.1228, 0.2661, 0.6268], ["S", "4b", 0.1292, 0.2664, 0.1333]]}}, "values": {"formation_energy_eV_per_atom": -1.259, "energy_above_hull_meV_per_atom": 28, "cohesive_energy_eV_per_atom": 4.66, "band_gap_eV": 0.0, "states_at_fermi_level_per_eV_per_atom": 0.06, "unenhanced_sommerfeld_coefficient_mJ_per_K2_per_mol_of_atoms": 0.14, "density_g_per_cm3": 3.45, "volume_Å3_per_atom": 17.93, "magnetic_order": "antiferromagnetic", "kind_of_order_is_decided_in_this_method": true, "net_moment_μB_per_formula_unit": 0.0, "dimensions_of_bonding": 3, "is_polar": true, "nearest_neighbours_Å": {"Cu–S": 2.24, "Al–S": 2.27, "Ti–S": 2.37, "Cr–S": 2.38}, "neighbours": {"Cu": "4 S (1 at 2.24 and 3 at 2.25 Å) [CuS₄ tetrahedron, angles 104 to 111°]", "Al1": "4 S (1 at 2.27, 1 at 2.28 and 2 at 2.30 Å) [AlS₄ tetrahedron, angles 105 to 113°]", "Al2": "6 S at 2.38 to 2.47 Å [AlS₆ octahedron, angles 84 to 95°]", "Cr": "6 S (3 at 2.38, 1 at 2.46 and 2 at 2.49 Å) [CrS₆ octahedron, angles 84 to 95°]", "Ti": "6 S at 2.37 to 2.59 Å and 1 Ti at 3.06 Å [TiS₆ octahedron, angles 81 to 100°]", "S1": "2 Al at 2.27 and 2.44 Å and 2 Ti at 2.58 Å", "S2": "1 Al at 2.28 Å, 1 Cr at 2.46 Å and 2 Ti at 2.59 Å", "S3": "1 Cu at 2.25 Å, 2 Ti at 2.38 Å and 1 Al at 2.39 Å", "S4": "1 Cu at 2.24 Å, 2 Ti at 2.37 Å and 1 Cr at 2.38 Å", "S5": "2 Al at 2.30 and 2.47 Å, 1 Cr at 2.49 Å and 1 Ti at 2.54 Å", "S6": "1 Cu at 2.25 Å, 1 Cr at 2.38 Å, 1 Al at 2.38 Å and 1 Ti at 2.41 Å"}, "shortest_distances_of_other_pairs_Å": {"Cr–Ti": 3.3, "Al–Ti": 3.4, "Al–Cr": 3.48}, "lowest_mixture_of_other_formulas": [{"formula": "Ti2S3", "space_group": "Cc", "share_of_atoms": 0.357, "formation_energy_eV_per_atom": -1.641, "structure_is_by_analogy": true}, {"formula": "CuAl2Cr3S8", "space_group": "R3m", "share_of_atoms": 0.333, "formation_energy_eV_per_atom": -1.099, "structure_is_from": "the Materials Project"}, {"formula": "CuAl5S8", "space_group": "F-43m", "share_of_atoms": 0.167, "formation_energy_eV_per_atom": -1.177, "structure_is_from": "the Materials Project"}, {"formula": "CuAlS2", "space_group": "I-42d", "share_of_atoms": 0.143, "formation_energy_eV_per_atom": -0.971, "structure_is_from": "the Materials Project"}], "energy_above_that_mixture_meV_per_atom": 28}, "notes_on_the_results": {"notes": ["The states at the Fermi level are averaged over about 0.1 eV. Its bands overlap so little that this average may be what gives it most of them, so they and the Sommerfeld coefficient are only rough.", "Through its 4 S, Cu shares corners with 3 Al, 3 Cr and 6 Ti. Through its 4 S, Al1 shares corners with 3 Al (Al–S–Al 119 to 120°), 3 Cr and 6 Ti. Through its 6 S, Al2 shares edges with 2 Cr and 4 Ti, and corners with 3 Cu and 3 Al (Al–S–Al 119 to 120°). Through its 6 S, Cr shares edges with 2 Al and 4 Ti, and corners with 3 Cu and 3 Al. Through its 6 S, Ti shares edges with 2 Al, 2 Cr and 2 Ti, and corners with 3 Cu and 3 Al.", "The formation energy is relative to fcc Cu, fcc Al, antiferromagnetic bcc Cr, ω-Ti (lower in r²SCAN than its usual form) and orthorhombic S₈.", "Any gap is under 0.05 eV, as the valence and conduction bands touch or nearly do. They are at most 0.01 eV apart.", "Its bands, in r²SCAN, touch or overlap only slightly, and that functional can close a real gap."]}, "run_times": {"relaxation_and_ground_state": ["r²SCAN single point (14 atoms, 48 k-points, spin-polarised): 25 s on 4 vCPUs (AMD EPYC).", "r²SCAN single point, 15 runs: from 12 s (14 atoms, 192 k-points, light settings) to 2.3 min (28 atoms, 192 k-points, spin-polarised) on 16 vCPUs (AMD EPYC), summing to 14 min.", "r²SCAN relaxation, 4 runs (spin-polarised): from 43 s (14 atoms, 162 k-points, 6 steps) to 3.3 min (28 atoms, 90 k-points, 6 steps) on 16 vCPUs (AMD EPYC), summing to 7.0 min.", "r²SCAN relaxation (28 atoms, 90 k-points, spin-polarised, 8 steps): 24 min on 32 vCPUs (AMD EPYC).", "r²SCAN single point, 2 runs (28 atoms, 192 k-points, spin-polarised): 17 to 23 min each on 32 vCPUs (AMD EPYC).", "r²SCAN single point with band energies, 3 runs (28 atoms, 192 k-points, spin-polarised): from 99 s (bands at 15 k-points) to 4.2 min (bands at 260 k-points) on 16 vCPUs (AMD EPYC), summing to 7.8 min.", "Together these used 42 vCPU-hours."]}}